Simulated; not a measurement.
{"formula": "ZrCuSi2", "space_group": "I4/mmm", "property": "electric field gradients and quadrupole couplings", "method": {"name": "r²SCAN", "program": "dft", "known_error": "In our tests on 74 crystals, 83 quadrupole couplings of various elements lay typically 10% from the measured ones, and within 25% four times in five, though small ones can be far off."}, "notes": ["The gradients are for atoms at rest. Vzz is the tensor's principal value of largest size. A coupling is the size of eQVzz/h, for the isotope's tabulated quadrupole moment Q (Stone, IAEA, INDC(NDS)-0833, 2021). A site's number counts its element's sites in the structure's order."], "caution": "Some of these results are doubtful; see the notes after them.", "structure": {"cell": {"a": 3.714, "c": 17.992}, "sites": [["Zr", "4e", 0, 0, 0.116], ["Cu", "4d", 0, 0.5, 0.25], ["Si", "4c", 0, 0.5, 0], ["Si", "4e", 0, 0, 0.3328]], "relaxed_in": "r²SCAN", "starting_structure": "a calculated one from the Alexandria database"}, "values": {"sites": {"Zr": {"Vzz_1e21_V_per_m2": 3.6, "asymmetry": 0.0, "isotope": "91Zr", "quadrupole_coupling_size_MHz": 15.3, "highest_NQR_line_MHz": 4.59}, "Cu": {"Vzz_1e21_V_per_m2": 1.54, "asymmetry": 0.0, "Vzz_axis": "along c", "isotope": "63Cu", "quadrupole_coupling_size_MHz": 8.17, "highest_NQR_line_MHz": 4.09}, "Si1": {"Vzz_1e21_V_per_m2": -5.19, "asymmetry": 0.67}, "Si2": {"Vzz_1e21_V_per_m2": 3.16, "asymmetry": 0.0}}}, "ground_state": {"method": "r²SCAN", "program": "dft", "energy_above_hull_meV_per_atom": 89, "magnetic_order": "none"}, "notes_on_the_results": {"notes": ["By Löwdin's projections, Cu's d orbitals hold 9.68 electrons, and dxy + dx²−y² − (dxz + dyz)/2 − dz² is +0.03, with z along the axis of Vzz. These counts move charge from anions to cations, so they compare only between sites with like neighbours, and to about 0.03 electron. A positive imbalance makes Vzz more positive, but uneven p orbitals, which aren't counted, often outweigh it.", "At Zr, Si1 and Si2, a coarser mesh of k-points may change the gradient by up to a quarter, or by 0.04 × 10²¹ V/m² where it is small.", "The remaining notes are on the crystal's structure and ground state.", "Another structure of this formula, one from the Materials Project in space group P4/nmm, lies 66 meV per atom below the crystal."]}, "run_times": {"this_property": ["r²SCAN single point with electric field gradients (8 atoms, 3,456 k-points): 7 s on 16 vCPUs (AMD EPYC).", "r²SCAN single point with electric field gradients (8 atoms, 1,600 k-points): 26 s on 4 vCPUs (Intel Xeon).", "r²SCAN single point (8 atoms, 800 k-points): 22 s on 4 vCPUs (Intel Xeon).", "Together these used 5.1 vCPU-minutes."]}}